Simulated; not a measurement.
{"formula": "Rb2NaTiF6", "space_group": "Immm", "property": "phonon spectrum", "method": {"name": "harmonic phonons by finite displacements in r²SCAN+U", "program": "Our DFT code for the forces and phonopy 4.13 for the dynamical matrices, with our own scripts for the force constants, their interpolation and the sums", "known_error": "In our tests of r²SCAN, 11 of 136 crystals with a measured structure had an imaginary mode, and in 7 crystals whose lowest mode was at 20i to 73i cm⁻¹, VASP's lay within 9 cm⁻¹ of it. Those tests had phonopy's usual interpolation, and not this one, which hasn't been tested against measurement. It's least sure for the softest sound waves, which it can make too stiff or too soft, above all in layers, chains or molecules."}, "notes": ["The force constants are from frozen waves at 5 distinct wavevectors, on a superlattice that is at least 11 Å across.", "The LO–TO splitting is from Born charges and ε∞ found by perturbation theory in our DFT code with PBEsol+U, on the crystal as relaxed in PBEsol+U, with a U of 4 eV on Ti, so the longitudinal modes and the highest frequency are less sure than the rest.", "The optical frequencies at Γ are without the shift of the longitudinal modes.", "The zone's boundary is listed only where a wave doubles the cell.", "A negative frequency is an imaginary one.", "Wavevectors q are in the reciprocal axes of the conventional cell.", "The remaining notes are on the crystal's structure and ground state.", "In our tests on five chlorides and bromides, the gap in r²SCAN with a U was up to 1.5 eV too narrow. We have tested no fluoride, whose gap may be several eV too narrow.", "r²SCAN+U can choose the wrong magnetic order, or give one to a crystal that really has none.", "A U can give moments to a compound with one d electron that really has none, as it does the metal SrVO₃, and VO₂, whose ions really pair.", "With a U, an order of the d orbitals can distort a crystal far more than it really does."], "caution": "Some of these results are doubtful; see the notes after them.", "structure": {"cell": {"a": 5.943, "b": 6.047, "c": 8.558}, "sites": [["Rb", "4i", 0, 0, 0.2512], ["Na", "2b", 0, 0.5, 0.5], ["Ti", "2d", 0.5, 0, 0.5], ["F", "4j", 0.5, 0, 0.2653], ["F", "8n", 0.2294, 0.2649, 0]], "relaxed_in": "r²SCAN+U (U = 1.4 eV on Ti)", "starting_structure": "a calculated one from the Materials Project"}, "values": {"has_imaginary_modes": true, "most_imaginary_frequency_cm-1": -15, "most_imaginary_at": "q = (0, 1/2, 1/2)", "highest_frequency_cm-1": 578, "optical_frequencies_at_gamma_cm-1": [73, 75, 84, 88, 88, 90, 102, 107, 108, 120, 155, 162, 171, 200, 216, 216, 216, 232, 252, 272, 280, 282, 401, 472, 482, 504, 526], "highest_longitudinal_frequency_at_gamma_cm-1": 578, "frequencies_at_zone_boundary_cm-1": {"q = (0, 1/2, 1/2)": [-15, 65, 67, 77, 84, 89, 97, 104, 106, 114, 114, 144, 156, 171, 172, 182, 205, 208, 216, 225, 236, 257, 266, 276, 290, 415, 468, 469, 524, 570], "q = (1/2, 0, 1/2)": [28, 66, 67, 78, 85, 90, 94, 98, 112, 112, 117, 144, 150, 181, 183, 184, 188, 214, 215, 228, 236, 261, 263, 270, 287, 415, 463, 492, 524, 554], "q = (0, 0, 1)": [37, 70, 72, 75, 79, 80, 82, 99, 99, 108, 123, 130, 137, 162, 170, 174, 179, 196, 204, 207, 211, 272, 280, 286, 309, 447, 485, 498, 506, 521], "q = (1/2, 1/2, 0)": [73, 73, 73, 79, 82, 83, 84, 99, 101, 122, 127, 134, 166, 170, 176, 186, 197, 210, 211, 231, 244, 283, 286, 289, 309, 425, 475, 491, 518, 522]}, "dispersion_cm-1": {"(ζ, 0, 0)": {"ζ = 0": [0, 0, 0, 73, 75, 84, 88, 88, 90, 102, 107, 120, 130, 155, 166, 171, 200, 215, 216, 232, 252, 258, 279, 280, 282, 401, 472, 504, 526, 556], "ζ = 1/3*": [-24, 43, 76, 83, 85, 86, 87, 90, 100, 106, 111, 135, 149, 174, 177, 181, 203, 214, 220, 227, 227, 259, 271, 284, 287, 405, 474, 494, 525, 552], "ζ = 1/2*": [-18, 61, 80, 80, 87, 91, 95, 97, 107, 113, 114, 139, 145, 176, 180, 201, 202, 209, 217, 220, 222, 252, 265, 288, 294, 410, 479, 492, 523, 544], "ζ = 1": [37, 70, 72, 75, 79, 80, 82, 99, 99, 108, 123, 130, 137, 162, 170, 174, 179, 196, 204, 207, 211, 272, 280, 286, 309, 447, 485, 498, 506, 521]}, "(0, ζ, 0)": {"ζ = 0": [0, 0, 0, 73, 75, 84, 88, 88, 90, 107, 108, 120, 128, 156, 162, 171, 200, 216, 216, 232, 252, 257, 273, 282, 286, 401, 472, 482, 526, 578], "ζ = 5/12*": [-27, 56, 78, 82, 82, 88, 91, 98, 102, 106, 116, 136, 159, 169, 171, 191, 196, 210, 222, 222, 234, 258, 262, 290, 291, 408, 469, 477, 524, 570], "ζ = 1/2*": [-24, 64, 76, 80, 87, 88, 93, 103, 107, 108, 116, 137, 157, 170, 170, 194, 199, 208, 219, 219, 232, 255, 260, 292, 295, 411, 469, 479, 523, 564], "ζ = 1": [37, 70, 72, 75, 79, 80, 82, 99, 99, 108, 123, 130, 137, 162, 170, 174, 179, 196, 204, 207, 211, 272, 280, 286, 309, 447, 485, 498, 506, 521]}, "(0, 0, ζ)": {"ζ = 0": [0, 0, 0, 73, 75, 84, 88, 88, 90, 102, 108, 120, 132, 155, 162, 171, 200, 215, 216, 232, 252, 253, 273, 280, 286, 401, 482, 504, 526, 545], "ζ = 1/2*": [44, 47, 77, 79, 82, 84, 85, 92, 98, 101, 104, 109, 147, 159, 164, 175, 190, 211, 211, 219, 224, 262, 276, 283, 291, 422, 483, 505, 520, 532], "ζ = 1": [37, 70, 72, 75, 79, 80, 82, 99, 99, 108, 123, 130, 137, 162, 170, 174, 179, 196, 204, 207, 211, 272, 280, 286, 309, 447, 485, 498, 506, 521]}}, "density_of_states": {"bin_width_cm-1": 40, "percent_of_modes": [2, 12, 22, 7, 12, 15, 7, 6, 0, 0, 3, 3, 4, 5, 0], "percent_imaginary": 0.3}, "mean_frequency_cm-1": null, "zero_point_energy_meV_per_atom": null, "vibrational_entropy_J_per_K_mol_atoms": null, "isochoric_heat_capacity_J_per_K_mol_atoms": null}, "ground_state": {"method": "r²SCAN+U", "program": "our DFT code", "energy_above_hull_meV_per_atom": 0, "magnetic_order": "ferromagnetic", "kind_of_order_is_decided_in_this_method": false}, "notes_on_the_results": {"notes": ["For the interpolation, each force constant, apart from the dipoles' part, which is summed by Ewald's method, is shared among its pair's periodic images, with weights that fall as the seventh power of their distance, and the shares are then adjusted to meet Born and Huang's conditions of rotational invariance and zero stress. That leaves the modes at the superlattice's own wavevectors as they were calculated.", "There are imaginary modes at 1 of the 5 wavevectors that were calculated. The lowest calculated mode is 15i cm⁻¹ at q = (0, 1/2, 1/2). It has 50% of its kinetic energy on Rb and 49% on F, and moves the atoms mostly along a. F moves furthest. So the crystal would probably distort at 0 K, unless zero-point motion prevents it. Heat can make such a structure stable, which harmonic phonons can't show. The interpolation between the waves goes down to 27i cm⁻¹, which may be its own error.", "The sums over the modes don't count as values, since they need every mode to be real. With every imaginary mode, which is 0.3% of all, taken as a real one of the same size, the sums over the zone give a mean frequency of 213 cm⁻¹, a zero-point energy of 39.7 meV per atom, and at 298 K an entropy of 31.3 and a heat capacity of 22.3 J/(K·mol of atoms). The lowest gap in the spectrum runs from 309 to 401 cm⁻¹.", "The forces are those of its calculated ferromagnetic order at 0 K.", "Its d or f orbitals are ordered, and how its modes split depends on which of their states the search found.", "The dispersion's lines are in the reciprocal axes of the conventional cell, and run from Γ up to the wave that doubles the primitive cell. A point with * is interpolated, which is least sure for the lowest branches, and can make a real mode imaginary, or an imaginary one real. At ζ = 0 the longitudinal modes have their shift for that direction. A mode with * that lies below the lowest calculated one may be the interpolation's own error. Here the interpolation may well make the lowest modes too soft.", "The remaining notes are on the crystal's structure and ground state.", "The crystal's relaxation began in space group Fm-3m with 10 atoms in the primitive cell, and didn't keep that symmetry.", "The magnetic order is undecided, since the lowest states are too close to rank with confidence.", "The gap depends on the order: in r²SCAN+U and on the same k-points, another state, with opposed spins and no net moment, has a gap that is 0.05 eV wider."]}, "run_times": {"this_property": ["Our DFT code, r²SCAN+U single point (10 atoms, 6×6×6 k-mesh, spin-polarised): 28 s on 4 vCPUs (AMD EPYC).", "Our DFT code, r²SCAN+U single point, 48 runs (spin-polarised): from 22 s (10 atoms, 6×6×6 k-mesh) to 72 s (20 atoms, 108 k-points) on 16 vCPUs (AMD EPYC), summing to 39 min.", "Our DFT code, PBEsol+U single point, 4 runs (10 atoms, spin-polarised): from 6 s (45 k-points, light settings) to 10 s (4×4×4 k-mesh) on 4 vCPUs (AMD EPYC), summing to 30 s.", "Our DFT code, PBEsol+U search for the lowest filling of the orbitals, 2 runs (10 atoms, 16 k-points, spin-polarised, light settings): 4 to 18 s each on 4 vCPUs (AMD EPYC).", "Our DFT code, PBEsol+U relaxation (10 atoms, 4×4×4 k-mesh, spin-polarised, 6 steps): 17 s on 4 vCPUs (AMD EPYC).", "Our DFT code, PBEsol+U relaxation (10 atoms, 288 k-points, spin-polarised, 2 steps): 8 s on 16 vCPUs (AMD EPYC).", "Our DFT code, PBEsol+U single point with band energies (10 atoms, 288 k-points, bands at 92 k-points, spin-polarised): 12 s on 16 vCPUs (AMD EPYC).", "Our DFT code, PBEsol+U single point with band energies, 2 runs (10 atoms, 288 k-points, spin-polarised): 15 s (bands at 8 k-points) and 17 s (bands at 24 k-points) on 4 vCPUs (AMD EPYC).", "Our DFT code, PBEsol+U DFPT permittivity and Born charges with their ground state (10 atoms, 4×4×4 k-mesh, further k-points of its own for the field's response, spin-polarised): 31 s on 16 vCPUs (AMD EPYC).", "phonopy, phonon spectrum and thermal properties from given force constants (10 atoms): 4 s on 4 vCPUs (AMD EPYC).", "phonopy, phonon spectrum and thermal properties from given force constants (10 atoms): 18 s on 1 vCPU (Intel Xeon).", "phonopy, phonon density of states from given force constants (10 atoms): 7 s on 1 vCPU (Intel Xeon).", "phonopy, phonon dispersion from given force constants (10 atoms): 1 s on 1 vCPU (Intel Xeon).", "Together these used 11 vCPU-hours."]}}